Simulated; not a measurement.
{"fragment": "cyclo[CH2CH2CH2CH2CHCH]", "formula": "C6H10", "face": "Ir(100)", "about": "Part of a network of reactions for the thermal atomic layer deposition of Ir on itself. The slab was cut from the crystal at rev-vdW-DF2's lattice (a = 3.859 Å), and is 7.7 Å thick, with its lowest 60% of atoms held. In rev-vdW-DF2 its surface energy is 22% above that of the lowest face that was tried, (111). In rev-vdW-DF2's tests of this slab with Cl, CO and an adatom, a finer k-mesh than the energies' moved an energy of adsorption by up to 0.009 eV (0.5%), a wider cell (where the site was the same) by 0.02 eV (0.9%), and more held layers by 0.06 eV (3.3%), where the percentages are of those energies' mean size. This face is as it was cut. A real clean Ir(100) takes on a denser, nearly hexagonal top layer, which many adsorbates undo, and which wasn't calculated.", "method": "Plane-wave PAW DFT. rev-vdW-DF2 made the structures and vibrations, from starts that learned potentials proposed, and r²SCAN+rVV10, optB88-vdW and RPBE are single points on those structures. optB88-vdW is close kin to rev-vdW-DF2, so their agreement shows little, and RPBE has no dispersion, so it binds large fragments too weakly. A star marks what is adsorbed. Each fragment is alone in its cell on a clean face, where a film that grows is crowded and rough. Energies are electronic, with no zero-point energy unless they say so. The slab is Ir80, with its lowest 48 atoms held, in a cell of 1.19 nm² by 25 Å, with a dipole correction. Its k-mesh is 2×2 shifted for structures and 3×3 shifted for energies, which are extrapolated from a Gaussian smearing of 0.2 eV. Each energy had a search for lower electronic states. rev-vdW-DF2's also tested for a magnet, and the other methods have spin only where it found one. Free molecules and solids were relaxed in rev-vdW-DF2 too, in cells and meshes of their own, and each method has one cutoff for them and the slab. Atoms count as bonded within 1.22 times the sum of their covalent radii plus 0.1 Å, and hollows of different stacking aren't told apart. Wavenumbers are with the slab held still, so by the reduced mass the stretch of a bond to one of its atoms is too low, by up to about half where that atom is much the lighter.", "search": "The learned potential PET-MAD relaxed 112 starts, which were made by docking it at random sites. It then tried 96 changes to the lowest. Another learned potential relaxed 144 more starts. DFT relaxed 5 of the proposed structures.", "known_errors": ["Against 9 binding energies of H, O and small molecules on Ru, Rh and Ir, derived from measurements, the mean absolute error was 0.33 eV (29% of the mean size) in rev-vdW-DF2, 0.49 (43%) in r²SCAN+rVV10, 0.33 (29%) in optB88-vdW and 0.29 (25%) in RPBE. In rev-vdW-DF2, all of them were too strong. RPBE's error is mostly that of NH₃ and two alkanes, which it binds too weakly or not at all. In rev-vdW-DF2, 7 differences between them of over 0.2 eV (0.61 on average) were 25% off, and 100% had the right sign. So rev-vdW-DF2 missed our pass mark (0.2 eV and 25%, with differences under 50% off and 85% right in sign). Trends between faces are barely tested. No measured case had a halogen, a precursor or a large ligand, or was on Mo or a compound.", "A random 75 early fragments were searched again, about three times as hard and from another seed. In rev-vdW-DF2 that found a state over 0.1 eV lower (3% of a mean formation energy) in 6 of them, by at most 0.8 eV. The larger ones among them had had about 50 to 65 starts on PET-MAD, where later ones have 112."], "first_starts_that_became_something_else_on_PET-MAD": {"cyclo[CCH2CH2CH2CH2CH]* + H*": 10}, "adsorption_energy_eV": {"reaction": "cyclo[CH2CH2CH2CH2CHCH](g) → cyclo[CH2CH2CH2CH2CHCH]*", "rev-vdW-DF2": -1.78, "r²SCAN+rVV10": -2.1, "optB88-vdW": -1.74, "RPBE": -0.33, "range": "1.77 eV, 119% of their mean size (0.36 eV without RPBE)", "signs": "agree"}, "formation_energy_eV": {"reaction": "6 CH4(g) → cyclo[CH2CH2CH2CH2CHCH]* + 7 H2(g)", "rev-vdW-DF2": 3.44, "r²SCAN+rVV10": 3.81, "optB88-vdW": 3.47, "RPBE": 5.69, "range": "2.25 eV, 55% of their mean size (0.37 eV without RPBE)", "signs": "agree"}, "desorption": {"about": "Whole, by detailed balance with an ideal gas, assuming that every collision sticks with no barrier, on 15 sites a nm². It may react sooner. The adsorbate's atoms vibrate harmonically on a rigid slab, with imaginary modes and those under 50 cm⁻¹ raised to that, which understates the entropy of what is loosely bound.", "°C": [200, 300, 400], "rev-vdW-DF2_zero_point_change_on_adsorbing_eV": -0.07, "free_energy_of_adsorption_at_10_Pa_eV": {"rev-vdW-DF2": [-0.52, -0.24, 0.03], "r²SCAN+rVV10": [-0.84, -0.56, -0.29], "optB88-vdW": [-0.47, -0.2, 0.07]}, "log10_rate_constant_per_s": {"rev-vdW-DF2": [-1.5, 1.8, 4.1], "r²SCAN+rVV10": [-5.0, -1.0, 1.7], "optB88-vdW": [-1.1, 2.2, 4.4], "range": [3.9, 3.2, 2.7]}, "unbound_at_this_structure_or_too_weakly_bound_for_a_rate_in": ["RPBE"]}, "in_rev-vdW-DF2": {"bonded": "C to 1 Ir (×2); H to 1 Ir", "bonds_to_the_slab_Å": {"C1–Ir(s)": [2.17], "C3–Ir(s)": [2.16], "H15–Ir(s)": [1.92]}, "own_bonds_Å": {"C1–C3": 1.5, "C3–C5": 1.53, "C5–C8": 1.52, "C8–C11": 1.52, "C1–C14": 1.52, "C11–C14": 1.53, "C14–H15": 1.17}, "bader_charge_e": 0.01, "bader_charges_e": {"C1": -0.1, "C3": -0.1, "C5": 0.04, "C8": 0.03, "C11": 0.05, "C14": 0.02}, "work_function_eV": {"clean": 5.81, "with_it": 4.84}, "d_band_centre_of_the_bonded_atoms_when_clean_eV": -2.02, "largest_move_of_a_slab_atom_Å": 0.07, "wavenumbers_cm-1": "66 71 114 134 198 230 339 375 431 462 532 621 744 766 828 852 860 901 936 976 1004 1039 1071 1081 1111 1138 1214 1227 1241 1262 1270 1292 1307 1318 1334 1392 1407 1425 2162 2667 2871 2892 2905 2929 2943 2972 2978 3002", "poses_and_their_eV_above_it_on_the_structures_mesh": [["C to 1 Ir (×2); H to 1 Ir", 0.0], ["C to 1 Ir (×2)", 0.05], ["C to 2 Ir (×2); H to 1 Ir (×2)", 0.23]], "structure_Å": "C1 0.00 0.00 2.13; H2 -0.61 -0.81 2.56; C3 1.47 -0.33 2.12; H4 1.60 -1.41 2.26; C5 2.39 0.43 3.08; H6 2.36 -0.11 4.05; H7 3.43 0.38 2.73; C8 1.96 1.87 3.33; H9 2.07 2.46 2.38; H10 2.62 2.35 4.06; C11 0.50 1.92 3.77; H12 0.18 2.95 4.01; H13 0.37 1.32 4.69; C14 -0.42 1.35 2.68; H15 -0.37 2.19 1.88; H16 -1.48 1.33 2.98; Ir(s) -0.63 -0.18 0.06; Ir(s) 2.06 -0.18 0.05; Ir(s) -0.67 2.58 0.02"}, "run_times": ["a search for a fragment's poses with the learned potential PET-MAD (96 atoms): 608 s on 16 vCPUs (AMD EPYC).", "relaxations with a learned potential, and not DFT (96 atoms): 14 s on one shared H100.", "rev-vdW-DF2 relaxation of a slab, 6 runs (80 to 96 atoms): 58 to 578 s each on 16 vCPUs (AMD EPYC, Intel Xeon).", "rev-vdW-DF2 single point on a slab, with a search for lower electronic states, 3 runs (80 to 96 atoms): 29 to 1,211 s each on 16 vCPUs (AMD EPYC, Intel Xeon).", "r²SCAN+rVV10 single point on a slab, with a search for lower electronic states, 2 runs (80 to 96 atoms): 193 to 200 s each on 16 vCPUs (AMD EPYC).", "optB88-vdW single point on a slab, with a search for lower electronic states, 2 runs (80 to 96 atoms): 49 to 186 s each on 16 vCPUs (AMD EPYC, Intel Xeon).", "RPBE single point on a slab, with a search for lower electronic states, 2 runs (80 to 96 atoms): 56 to 131 s each on 16 vCPUs (AMD EPYC, Intel Xeon).", "rev-vdW-DF2 force constants of an adsorbate by finite differences in the DFT code, 3 runs (96 atoms): 913 to 1,150 s each on 16 vCPUs (AMD EPYC, Intel Xeon)."]}